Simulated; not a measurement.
{"formula": "ZrCrCo4", "space_group": "F-43m", "property": "orbital make-up of the electronic states", "method": {"name": "r²SCAN, with Löwdin's projections of the states", "program": "our DFT code", "known_error": "In our tests on 61 crystals, our DFT code and VASP agreed within 0.05 eV on a centre and 1 point on a share nine times in ten, but another choice of orbitals often changes a share by 10 to 60% of itself, and typically moves a centre by 0.1 eV, or by 0.3 for an early metal's d and 0.7 for a metal's p."}, "notes": ["Our DFT code projects the states on free atoms' orbitals, made orthogonal by Löwdin's method, and our own script averages over energy, so counts and shares are approximate.", "A shell's centre is the mean energy of the middle 80% of its filled states, over all its element's atoms, and its marks are the means around their 10% and 90% points. Its count includes its share of the bonds, so a formally empty shell has one too.", "Energies are from the Fermi level, and states are counted down to −12 eV, or −17 for Zr 4d and Cr 3d. A shell may have gaps between its marks, so its centre is a mean and needn't be a level. Weight in a distant band can pull a mark far out, and the centre too.", "Densities of states are of both spins, and are converged to about 5%, except beside narrow peaks and in dips. Those at the Fermi level are averaged over about 0.1 eV, so beside a steep edge they take in its tail.", "The rest of the states lies in shells that aren't named, such as most elements' outer s, or in no orbital, as between the atoms. Most metals' empty p shells aren't projected on, so their neighbours' counts and shares take in part of that weight.", "The remaining notes are on the crystal's structure and ground state.", "r²SCAN puts the magnetic metals Cr, Fe and Co too low in energy beside many of their compounds, so one that has been made can seem unstable, most of all where that element is among its competing phases.", "r²SCAN can give a metal moments that are too large, or that the real one lacks, and can choose the wrong order."], "structure": {"cell": {"a": 6.811}, "sites": [["Zr", "4a", 0, 0, 0], ["Cr", "4c", 0.25, 0.25, 0.25], ["Co", "16e", 0.6248, 0.6248, 0.6248]], "relaxed_in": "r²SCAN", "starting_structure": "a calculated one from the Alexandria database"}, "values": {"filled_shells": {"Zr 4d": {"electrons_per_atom": 3.3, "centre_eV": -2.53, "lower_mark_eV": -4.9, "upper_mark_eV": -0.6}, "Cr 3d": {"electrons_per_atom": 5.0, "centre_eV": -1.55, "lower_mark_eV": -3.9, "upper_mark_eV": -0.6}, "Co 3d": {"electrons_per_atom": 7.7, "centre_eV": -2.73, "lower_mark_eV": -4.5, "upper_mark_eV": -1.0}}, "states_at_the_fermi_level_per_eV_per_atom": 1.19, "mean_states_per_eV_per_atom_in_ranges_from_the_fermi_level": {"−1.5 to 0 eV": 1.18, "−0.3 to 0 eV": 0.93, "0 to 0.3 eV": 1.15, "0 to 1.5 eV": 0.9}, "shares_at_the_fermi_level_percent": {"Co 3d": 75, "Zr 4d": 10, "Cr 3d": 8, "the rest": 7}, "states_at_the_fermi_level_per_eV_per_atom_of_its_element": {"Zr 4d": 0.7, "Cr 3d": 0.55, "Co 3d": 1.35}}, "ground_state": {"method": "r²SCAN", "program": "our DFT code", "energy_above_hull_meV_per_atom": 51, "magnetic_order": "ferromagnetic"}, "notes_on_the_results": {"notes": ["Within 1.5 eV of the Fermi level the density of states, per eV and atom and averaged over about 0.1 eV, is highest (2.19) at −1.15 eV. Within 1.5 eV of the Fermi level it is lowest (0.33) at +1.40 eV."]}, "run_times": {"this_property": ["Our DFT code, r²SCAN single point with density of states (6 atoms, 9×9×9 k-mesh, 17×17×17 k-mesh for the density of states, spin-polarised): 89 s on 4 vCPUs (Intel Xeon)."]}}